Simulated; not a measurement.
{"formula": "NdPdAs", "space_group": "P6_3/mmc", "property": "Seebeck coefficient against doping and temperature", "of": {"carriers": "electrons"}, "method": {"name": "Boltzmann equation at a constant relaxation time, on HSE06's bands without spin–orbit coupling, as our own script fitted them to its levels and r²SCAN's", "program": "Our DFT code and BoltzTraP2 26.3.1", "known_error": "In our tests on five undoped semimetals at 300 K, it had the wrong sign in two, and missed the measured coefficients by 8 to 79 μV/K, while it gave another, Fe₂VAl, a false gap of about 1 eV. In later tests with our DFT code on ScAs and WSi₂, whose bands overlap by over 1 eV, it had the right signs, and missed their small coefficients by up to 7 μV/K. Our only test on a doped crystal whose bands overlap by over 0.1 eV in r²SCAN was Cu₃SbSe₄, which is really a semiconductor, and there it missed measured coefficients by up to 370 μV/K. Those tests were with spin–orbit coupling."}, "notes": ["Each mass is that of one parabolic band with as many electrons and the same conductivity or Seebeck coefficient. Those are of the electrons alone, and count the undoped crystal's own among them.", "The values without an axis are for grains of all orientations side by side.", "While one sign of carrier conducts, the coefficient depends on how the relaxation time changes with energy, and not on its length. The second set of values has scattering in proportion to the density of states, which in doped crystals missed measurements by more, nearly always falling short, and sometimes had the wrong sign. Among undoped semimetals it had the measured sign in CoSi, NbP, NbAs, TaAs and ScAs, but on r²SCAN's bands not in Fe₂VAl.", "Doping only moves the Fermi level in the static crystal's bands, which is crude at 10²¹ per cm³. Phonon drag and polarons are left out, and whether the crystal can be so doped or so heated isn't calculated.", "The remaining notes are on the crystal's structure and ground state.", "Nd is calculated as trivalent, with its 4f electrons held in the core, so their moment and levels are left out. Its PAW file is pslibrary's, regenerated with an added f projector that was set by agreement with VASP."], "caution": "Some of these results are doubtful; see the notes after them.", "values": {"net_doping_per_cm3": [1e+18, 1e+19, 1e+20, 1e+21], "seebeck_coefficient_microvolt_per_K": {"300 K": [-12, -12, -14, -24], "600 K": [-14, -14, -18, -42], "900 K": [-12, -13, -17, -48]}, "seebeck_coefficient_with_scattering_by_density_of_states_microvolt_per_K": {"300 K": [114, 113, 108, 46], "600 K": [110, 111, 116, 130], "900 K": [86, 87, 92, 124]}, "seebeck_coefficient_by_axis_microvolt_per_K": {"a": {"300 K": [-4, -4, -5, -10], "600 K": [2, 1, -1, -19], "900 K": [8, 7, 4, -19]}, "c": {"300 K": [-60, -60, -64, -72], "600 K": [-97, -98, -103, -118], "900 K": [-116, -116, -122, -140]}}, "conductivity_over_relaxation_time_1e18_per_ohm_m_s": {"300 K": [70, 70, 71, 84], "600 K": [75, 75, 76, 87], "900 K": [83, 83, 84, 93]}, "conductivity_over_relaxation_time_by_axis_1e18_per_ohm_m_s": {"a": {"300 K": [90, 90, 91, 97], "600 K": [95, 95, 95, 100], "900 K": [100, 100, 100, 110]}, "c": {"300 K": [30, 30, 33, 59], "600 K": [35, 35, 38, 62], "900 K": [40, 40, 42, 65]}}, "undoped_seebeck_coefficient_microvolt_per_K": {"300 K": -12, "600 K": -14, "900 K": -12}, "undoped_seebeck_coefficient_with_scattering_by_density_of_states_microvolt_per_K": {"300 K": 114, "600 K": 110, "900 K": 86}, "undoped_seebeck_coefficient_by_axis_microvolt_per_K": {"a": {"300 K": -4, "600 K": 2, "900 K": 8}, "c": {"300 K": -60, "600 K": -97, "900 K": -116}}, "undoped_conductivity_over_relaxation_time_1e18_per_ohm_m_s": {"300 K": 70, "600 K": 75, "900 K": 83}, "undoped_conductivity_over_relaxation_time_by_axis_1e18_per_ohm_m_s": {"a": {"300 K": 90, "600 K": 95, "900 K": 100}, "c": {"300 K": 30, "600 K": 35, "900 K": 40}}, "undoped_carriers_of_each_sign_per_cm3": {"300 K": 4.7e+20, "600 K": 5.2e+20, "900 K": 6e+20}, "fermi_level_above_the_conduction_band_bottom_eV": {"300 K": [0.06, 0.06, 0.07, 0.13], "600 K": [0.03, 0.03, 0.04, 0.11], "900 K": [-0.01, -0.01, 0.0, 0.08]}, "conductivity_mass_in_electron_masses": {"300 K": [0.79, 0.79, 0.8, 0.89], "600 K": [0.88, 0.88, 0.89, 0.94], "900 K": [0.96, 0.96, 0.96, 1.0]}, "seebeck_mass_in_electron_masses": {"300 K": [3.0, 3.0, 3.0, 3.2], "600 K": [3.3, 3.3, 3.4, 3.6], "900 K": [3.6, 3.6, 3.6, 3.7]}, "highest_power_factor_over_relaxation_time_1e10_W_per_m_K2_s": {"300 K": 5.0, "600 K": 16, "900 K": 21}, "doping_at_that_power_factor_per_cm3": {"300 K": 1e+21, "600 K": 1e+21, "900 K": 1e+21}, "seebeck_coefficient_at_that_power_factor_microvolt_per_K": {"300 K": -24, "600 K": -42, "900 K": -48}, "overlap_of_these_bands_eV": 1.04}, "structure": {"cell": {"a": 4.353, "c": 7.852}, "sites": [["Nd", "2a", 0, 0, 0], ["Pd", "2c", "1/3", "2/3", 0.25], ["As", "2d", "1/3", "2/3", 0.75]], "relaxed_in": "r²SCAN", "starting_structure": "a calculated one from the Materials Project"}, "ground_state": {"method": "r²SCAN", "program": "our DFT code", "energy_above_hull_meV_per_atom": 0, "magnetic_order_without_4f_moments": "none"}, "notes_on_the_results": {"notes": ["The bands are r²SCAN's, corrected by a fit to HSE06's own levels at 78 k-points. Near the edges the fit misses a point that is left out of it by about 6 meV, on average.", "The bands have an overlap of 1.04 eV, against an overlap of 1.17 eV in r²SCAN. A narrow gap or an overlap can change much with the method, and these results with it. The 4f electrons of Nd are held in the core. That leaves out their moments, which would scatter the carriers, and their levels, which may lie in the gap and trap them.", "Within 0.3 eV of their bottom, the conduction bands have minima at M (3 valleys) and at a point near k = (0.06, 0.06, 0) (one valley, 0.28 eV higher). Here k is in the reciprocal axes of the conventional cell. Valleys with a barrier of under 15 meV between them count as one.", "These bands leave out spin–orbit coupling, which our DFT code can't give with the PAW files that we made to hold 4f in the core. It would change the coefficient wherever it splits or moves a band's edge. In VASP's r²SCAN, the bands have an overlap of 1.13 eV with it, and an overlap of 1.15 eV without.", "BoltzTraP2 interpolated the bands from 713 k-points that symmetry leaves distinct, and misses further points in and around the overlap by about 3 meV.", "If the real crystal has a gap, even HSE06 may leave it too narrow or closed, since the structure was relaxed without one, which can move the bonds that set it.", "The undoped crystal's own electrons and holes change the coefficient by 10 μV/K or more up to 10²¹ per cm³ at 300 K, up to 10²¹ at 600 K and up to 10²¹ at 900 K, and the second set's often at heavier doping and lower temperature too. Those values hang on the overlap, and on giving electrons and holes the same relaxation time.", "The undoped values hang on the overlap, and the coefficient above all on the assumption that electrons and holes have the same relaxation time. At 300, 600 and 900 K the two sets disagree even in its sign, so the bands alone don't settle it.", "The highest power factor is sought among the dopings of 10¹⁷ to 10²¹ per cm³ that give the coefficient the carriers' own sign, and leave the Fermi level within 0.5 eV of the overlap. At 300, 600 and 900 K it is still rising at one of those limits. At 300, 600 and 900 K its coefficient is under 100 μV/K in size, so the carriers' own conduction of heat would leave a poor thermoelectric."]}, "run_times": {"this_property": ["Our DFT code, r²SCAN single point with band energies, 8 runs (6 atoms, 600 k-points): from 11 s (bands at 10 k-points) to 23 s (bands at 245 k-points) on 4 vCPUs (Intel Xeon), summing to 2.1 min.", "Gaussian-process model of a hybrid's correction to the bands, 4 runs: 2 to 3 s each on 4 vCPUs (AMD EPYC), summing to 9 s.", "Our DFT code, HSE06 single point with band energies, 3 runs (6 atoms, 75 k-points, light settings): from 3.0 min (bands at 28 k-points) to 3.9 min (bands at 20 k-points) on 16 vCPUs (Intel Xeon), summing to 10 min.", "BoltzTraP2, band interpolation and Boltzmann transport (6 atoms, 11 bands, 713 irreducible k-points): 44 s on 4 vCPUs (AMD EPYC).", "BoltzTraP2, band interpolation and search for valleys (6 atoms, 11 bands, 713 irreducible k-points): 32 s on 4 vCPUs (AMD EPYC).", "Together these used 3.0 vCPU-hours."]}}